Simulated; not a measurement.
{"formula": "Sr4AsP2", "space_group": "I-42d", "property": "band gap", "method": {"name": "HSE06, without phonons or spin–orbit coupling", "program": "dft", "known_error": "In our tests HSE06 closed several narrow gaps, of up to 0.3 eV, and an optical one of 0.75 eV. A zero can also be false where the real crystal has a lower symmetry."}, "structure": {"cell": {"a": 9.293, "c": 9.258}, "sites": [["Sr", "16e", 0.0706, 0.1783, 0.3078], ["As", "4a", 0, 0, 0], ["P", "8d", 0.3743, 0.25, 0.125]], "relaxed_in": "r²SCAN+rVV10", "starting_structure": "a calculated one from the Alexandria database"}, "values": {"band_gap_eV": 0.0}, "ground_state": {"method": "r²SCAN+rVV10", "program": "dft", "energy_above_hull_meV_per_atom": 59, "band_gap_eV": 0.0, "magnetic_order": "none"}, "run_times": {"this_property": ["HSE06 single point with band energies (14 atoms, 32 k-points, bands at 2 k-points): 36 s on 16 vCPUs (AMD EPYC)."]}}